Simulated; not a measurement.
{"formula": "Mg2Au3", "space_group": "I4/mmm", "property": "electric field gradients and quadrupole couplings", "method": {"name": "r²SCAN", "program": "dft", "known_error": "These runs use's own PAW data, which differ from the ground state's."}, "notes": ["The gradients are for atoms at rest. Vzz is the tensor's principal value of largest size. A coupling is the size of eQVzz/h, for the isotope's tabulated quadrupole moment Q (Stone, IAEA, INDC(NDS)-0833, 2021). A site's number counts its element's sites in the structure's order.", "Spin–orbit coupling is left out, which can move the gradients at and beside Au. In our tests it moved some heavy elements' by next to nothing, and Bi's in Bi₂Se₃ by over half."], "caution": "Some of these results are doubtful; see the notes after them.", "structure": {"cell": {"a": 3.421, "c": 14.949}, "sites": [["Mg", "4e", 0, 0, 0.3949], ["Au", "2a", 0, 0, 0], ["Au", "4e", 0, 0, 0.1953]], "relaxed_in": "r²SCAN", "starting_structure": "a calculated one from the Alexandria database"}, "values": {"sites": {"Mg": {"Vzz_1e21_V_per_m2": 0.23, "asymmetry": 0.0, "isotope": "25Mg", "quadrupole_coupling_size_MHz": 1.13, "highest_NQR_line_MHz": 0.339}, "Au1": {"Vzz_1e21_V_per_m2": -21.4, "asymmetry": 0.0, "Vzz_axis": "along c (towards a neighbouring Au)", "isotope": "197Au", "quadrupole_coupling_size_MHz": 283, "highest_NQR_line_MHz": 141}, "Au2": {"Vzz_1e21_V_per_m2": -13.6, "asymmetry": 0.0, "Vzz_axis": "along c (along its bonds to Au and Mg)", "isotope": "197Au", "quadrupole_coupling_size_MHz": 180, "highest_NQR_line_MHz": 90.2}}}, "ground_state": {"method": "r²SCAN", "program": "dft", "energy_above_hull_meV_per_atom": 0, "magnetic_order": "none"}, "notes_on_the_results": {"notes": ["By Löwdin's projections in the DFT code, Au1's d orbitals hold 9.82 electrons, and dxy + dx²−y² − (dxz + dyz)/2 − dz² is +0.03, with z along the axis of Vzz; Au2's d orbitals hold 9.82 electrons, and dxy + dx²−y² − (dxz + dyz)/2 − dz² is +0.01, with z along the axis of Vzz. These counts move charge from anions to cations, so they compare only between sites with like neighbours, and to about 0.03 electron. A positive imbalance makes Vzz more positive, but uneven p orbitals, which aren't counted, often outweigh it.", "The gradient at Au1 and Au2 is less sure than the known error says. Those of linear gold(I) were 11 to 38% too small, and those of square-planar gold(III) up to 1.9 mm/s off, most of all where the measured one is near zero.", "At Mg, a coarser mesh of k-points may change the gradient by up to a quarter, or by 0.04 × 10²¹ V/m² where it is small."]}, "run_times": {"this_property": ["r²SCAN single point with electric field gradients (5 atoms, 4,608 k-points): 49 s on 4 vCPUs (Intel Xeon).", "r²SCAN single point with electric field gradients on a coarser k-mesh as a check (5 atoms, 2,352 k-points): 15 s on 4 vCPUs (Intel Xeon).", "r²SCAN single point (5 atoms, 1,125 k-points): 12 s on 4 vCPUs (AMD EPYC).", "Together these used 5.1 vCPU-minutes."]}}